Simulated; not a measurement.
{"material": "amorphous Ti₃₉Zr₃₂W₂₉", "nominal_atomic_percent": {"Ti": 39.0, "W": 29.0, "Zr": 32.0}, "how_its_cells_were_made": "The learned potential PET-MAD-S 1.6 cooled 6 melts of about 100 atoms (starting temperature 2100 to 2500 K) at 17 to 50 K/ps, with its pressure corrected to DFT's, to 45% of their starting temperature, and then to 300 K in a few ps. VASP, in r²SCAN at one k-point, without spin, then relaxed each glass's atoms and volume at 0 K. So fast a quench leaves more disorder than a real glass has, and the composition may really crystallise or unmix.", "cell": "Number 5 of 6. One cell's values scatter about the glass's.", "atoms_in_the_cell": {"Ti": 39, "W": 29, "Zr": 32}, "structure": {"method": "A learned potential's quench, relaxed in r²SCAN by VASP.", "cubic_cell_side_angstrom": 12.343, "positions_angstrom": {"Ti": [[1.5, 0.24, 10.87], [10.64, 1.09, 6.3], [8.97, 5.35, 5.87], [5.35, 1.29, 1.42], [5.51, 9.84, 10.59], [2.47, 6.41, 1.98], [12.01, 8.56, 5.46], [9.86, 4.76, 11.39], [7.19, 1.78, 11.79], [10.83, 11.86, 10.95], [7.46, 12.14, 2.92], [12.06, 2.15, 11.1], [12.18, 4.39, 0.41], [0.09, 12.12, 8.56], [5.47, 6.03, 10.29], [8.83, 9.74, 1.98], [9.5, 5.17, 8.61], [11.39, 10.21, 3.22], [6.05, 4.21, 5.52], [0.49, 9.92, 10.72], [11.09, 9.4, 0.43], [0.16, 0.75, 3.74], [4.39, 6.1, 6.65], [9.28, 7.14, 0.51], [7.47, 4.92, 3.34], [4.68, 11.53, 3.09], [3.39, 2.94, 6.04], [1.38, 9.11, 1.48], [2.91, 1.57, 3.51], [4.86, 6.46, 3.8], [3.81, 12.29, 5.57], [6.44, 7.88, 12.15], [11.26, 2.26, 1.75], [5.11, 3.79, 8.2], [0.66, 3.02, 5.25], [8.17, 2.43, 2.19], [1.1, 3.86, 2.68], [2.59, 5.17, 4.65], [6.95, 7.12, 5.29]], "W": [[3.2, 5.63, 9.06], [8.0, 6.75, 10.21], [7.43, 4.0, 9.87], [10.99, 3.83, 6.96], [5.69, 1.61, 6.63], [8.02, 3.15, 7.24], [6.44, 1.63, 9.14], [1.53, 4.79, 7.25], [1.42, 7.56, 9.19], [11.75, 11.12, 5.84], [6.96, 5.89, 7.75], [9.64, 2.22, 12.12], [6.7, 9.48, 3.77], [1.3, 0.55, 6.09], [9.76, 4.83, 1.93], [2.12, 7.87, 4.12], [9.24, 12.18, 0.78], [5.58, 1.72, 4.01], [7.95, 0.19, 7.33], [2.95, 10.48, 9.92], [6.35, 11.53, 5.37], [1.91, 7.4, 6.63], [4.91, 6.14, 0.9], [7.09, 7.36, 2.29], [11.65, 6.47, 7.44], [8.07, 1.55, 5.0], [12.09, 9.21, 8.12], [10.02, 0.35, 3.36], [0.55, 2.36, 7.98]], "Zr": [[4.93, 3.34, 11.33], [3.33, 8.11, 11.56], [9.46, 7.45, 3.78], [1.88, 10.69, 3.94], [4.29, 8.23, 8.57], [12.25, 4.78, 9.7], [3.09, 11.2, 0.58], [9.04, 10.6, 5.16], [3.17, 0.92, 8.29], [12.26, 11.97, 1.08], [7.05, 9.22, 7.67], [9.88, 10.84, 8.25], [4.3, 8.78, 2.18], [2.08, 10.27, 7.08], [12.1, 5.71, 4.79], [10.27, 3.28, 4.2], [5.21, 11.28, 8.1], [8.68, 9.51, 11.05], [7.82, 11.89, 10.29], [0.32, 7.09, 11.97], [9.73, 1.95, 9.21], [7.27, 4.84, 0.32], [2.21, 1.94, 0.74], [4.6, 0.35, 10.99], [4.44, 3.9, 2.41], [6.37, 10.74, 0.74], [11.89, 7.17, 2.32], [2.33, 3.09, 9.91], [9.32, 7.85, 7.26], [4.45, 9.14, 5.46], [2.56, 5.09, 11.9], [10.69, 7.56, 10.03]]}}, "density": {"method": "The volume that VASP's r²SCAN gave after the learned potential's quench.", "known_error": "Against 31 measured amorphous metals it was 3% high on average, and its root-mean-square error in a change was 9%.", "g_per_cm3": 8.93}, "resistivity": {"method": "Calculated by the Kubo–Greenwood formula, in r²SCAN without spin, by our plane-wave PAW DFT code, at 500 eV on a shifted 3×3×3 mesh. The formula's delta function is broadened to a half-width of 0.1 eV at 1/e of its height. The conductivity is averaged over the axes. The structure is VASP's relaxed one, with no thermal motion, so the temperature enters only by the Fermi function. Spin–orbit coupling, localisation beyond the cell, and a real sample's impurities, voids and surfaces are left out.", "known_error": "It narrowly missed our bar on 93 measured amorphous metals with under 40% of Mn, Fe and Co. It was about 10% low on average, and the root-mean-square error of the logarithm was 26% (32% among films), against 53% for one constant. By a split made afterwards, the 71 that are based on transition metals give 21% against 28%, with 83% of clearly different pairs in the right order, where our bar is 85%. All ten that measure over 300 µΩ cm came out at 0.4 to 0.7 of that. Only one of the 93 held nitrogen, and none was a boride or phosphide of an early transition metal.", "cautions": ["Some of these results are doubtful; see the notes after them."], "at_300_k_microohm_cm": 147.0, "at_other_broadenings_microohm_cm": {"0.05 eV": 154.0, "0.2 eV": 143.0, "0.4 eV": 138.0}, "notes_on_the_results": {"cautions": ["In this cell, the program found no broadening at which the conductivity is level at 300 K.", "Among the checked alloys that were calculated at 100 to 200 µΩ cm, one constant did as well as this method (22%), so a small difference from another such alloy may not be real."]}}, "density_of_states": {"method": "Our sums over the same levels, in r²SCAN without spin, by our plane-wave PAW DFT code, each broadened by exp(−x²/s²) with s = 0.15 eV, and counting both spins.", "known_error": "It wasn't checked against measurements. A measured Sommerfeld coefficient is larger than the bare one, by the electrons' coupling to vibrations and spins.", "at_the_fermi_level_per_ev_and_atom": 1.1}, "run_times": ["r²SCAN ground state and Kubo–Greenwood sums in our DFT code (100 atoms): 326 s on 16 vCPUs (AMD EPYC)."]}